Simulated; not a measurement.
{"formula": "Ba4AuGa", "space_group": "P4/mmm", "property": "optical response and colour of a metal", "method": {"name": "r²SCAN+rVV10", "program": "dft", "known_error": "In our tests on 21 metals, its reflectance near 633 nm missed the measured one by 4 percentage points in the median, but by 19 to 28 in copper, TiN and AuAl₂, and in an earlier test by 38 in VN."}, "notes": ["The spectrum is that of independent particles, without local fields or spin–orbit coupling. The free electrons' damping isn't calculated, but taken as 0.1 eV. The transitions between bands are smeared by 0.1 eV, and their lifetimes, which would smooth peaks and dips, are left out.", "A reflectance is a flat surface's at normal incidence, and the colour is that of its mirror reflection in daylight. They and ε are means over polarisations. The film is free-standing and has that mean ε, and the sunlight is AM1.5G. The sphere is far smaller than the wavelength, and a value for a range is a mean over photon energy.", "These are the figures of the magnetic order that is given, and can change much with that order. The plasma energy and colour can be far off if the moments are false. Local fields would change ε most for light polarised perpendicular to its layers.", "The lowest plasmon is taken as the first energy at which ε₁ rises through zero with an ε₂ under 2, or under 5 if that zero is sharp. The strongest peak of energy loss can lie far higher. Over 8 eV ε₁ often grazes zero, so the plasmon can be many eV wide, and another zero could have counted. Its energy hasn't been tested against measurement.", "The remaining notes are on the crystal's structure and ground state.", "r²SCAN+rVV10 can give a metal moments that are too large, or that the real one lacks, and can choose the wrong order."], "structure": {"cell": {"a": 4.055, "c": 15.345}, "sites": [["Ba", "2g", 0, 0, 0.375], ["Ba", "2h", 0.5, 0.5, 0.1213], ["Au", "1a", 0, 0, 0], ["Ga", "1d", 0.5, 0.5, 0.5]], "relaxed_in": "r²SCAN+rVV10", "starting_structure": "a calculated one from the Alexandria database"}, "values": {"unscreened_plasma_energy_of_free_electrons_eV": 2.67, "least_unscreened_plasma_energy_over_polarisations_eV": 1.3, "polarisation_of_plasmon_and_onset": "across c", "lowest_plasmon_eV": 8.41, "interband_onset_eV": null, "reflectance_percent": {"450 nm": 44, "550 nm": 52, "633 nm": 50, "650 nm": 51}, "permittivity_at_633_nm": {"ε1": -3.2, "ε2": 9.9}, "interband_ε2": {"0.5 eV": 33, "0.75 eV": 31, "1 eV": 28, "1.25 eV": 22, "1.5 eV": 15, "2 eV": 9.8, "3 eV": 4.6, "5 eV": 3.7}, "plasmonic_quality_−ε1/ε2_at_633_nm": 0.33, "colour_CIELAB": {"L*": 76, "a*": -3, "b*": 9, "C*": 9}, "sunlight_absorbed_by_an_opaque_piece_percent": 46, "daylight_through_a_10_nm_film_percent": 45, "width_of_hyperbolic_range_eV": 0.0, "absorption_of_a_small_sphere_in_water_um2_per_um3": {"400 to 700 nm": 38, "700 to 1350 nm": 8.3}, "mean_interband_ε2_from_800_to_2500_nm": 26}, "ground_state": {"method": "r²SCAN+rVV10", "program": "dft", "energy_above_hull_meV_per_atom": 15, "magnetic_order": "ferromagnetic"}, "notes_on_the_results": {"notes": ["The free electrons' plasma energy is 2.67 eV (3.1 across c and 1.3 along c). The plasmon is given for light polarised across c, where the crystal conducts best. That polarisation's ε₁ first rises through zero at 3.06 eV, but with an ε₂ of 4.1 that is too damped to count as a plasmon. With such a loss a zero counts only if its width is under a fifth of its energy, and this one's width is 2.10 eV. The lowest zero that is sharp, or has little loss, is the plasmon at 8.41 eV. By axis, the lowest plasmons are: none under 8 eV (a zero at 3.06 eV is too damped) across c and 7.96 eV (a zero at 3.77 eV is too damped) along c.", "For light polarised across c, the ε₂ of the transitions between bands is already over 1 at 0.3 eV, the lowest energy that is looked at, so no onset is given. A clear window, in which it stays under 1 just above the plasmon, is looked for only where the plasmon lies under 5 eV.", "At 633 nm, depending on the polarisation, it reflects 53% across c and 45% along c, a contrast of 8 points.", "Between 0.5 and 5 eV, a small sphere of it in water absorbs with its most prominent peak at 2.84 eV, where its cross-section for each volume is 58 μm² per μm³ and ε is −1.9 + 3.9i for the polarisation that absorbs most. By 5 eV that cross-section has risen further, to 90. The sphere's plasmon needs ε₁ near −3.5 and a small ε₂.", "From 3.77 eV to 5.04 eV, ε₁ is negative for one polarisation and positive for another, and that is the widest of several such stretches. But to count as hyperbolic it has to be larger in size than ε₂ in both, and no such range is 0.05 eV wide. Within that stretch it comes nearest at 4.54 eV, where ε is −0.95 + 4.4i across c and 1.1 + 4.8i along c."]}, "run_times": {"this_property": ["r²SCAN+rVV10 single point with independent-particle optics (6 atoms, 392 k-points, 124 bands, k·p interpolation between the k-points, spin-polarised): 56 s on 16 vCPUs (AMD EPYC)."]}}